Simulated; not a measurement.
{"formula": "NaLi4Ag3F12", "space_group": "Im-3", "property": "a calculation that gave no result", "of": {"calculation": "magnetocrystalline anisotropy", "settings": {"functional": "r2SCAN", "self-consistent": false}}, "method": {"name": "magnetocrystalline anisotropy, for the crystal as relaxed in r²SCAN", "program": "dft"}, "notes": ["The remaining notes are on the crystal's structure and ground state.", "Without a U, r²SCAN can turn an insulating oxide or halide with moments into a metal.", "r²SCAN can give a metal moments that are too large, or that the real one lacks, and can choose the wrong order."], "caution": "The crystal's structure or ground state is in some doubt; see the notes after the results.", "structure": {"cell": {"a": 7.561}, "sites": [["Na", "2a", 0, 0, 0], ["Li", "8c", 0.25, 0.25, 0.25], ["Ag", "6b", 0, 0.5, 0.5], ["F", "24g", 0, 0.1841, 0.3026]], "relaxed_in": "r²SCAN", "starting_structure": "a calculated one from the Alexandria database"}, "ground_state": {"method": "r²SCAN", "program": "dft", "energy_above_hull_meV_per_atom": 11, "magnetic_order": "ferromagnetic", "kind_of_order_is_decided_in_this_method": false}, "notes_on_the_results": {"notes": ["No orbital moments are given, since the spins' response to spin–orbit coupling could not be solved. By its cubic symmetry the crystal has no anisotropy of second order.", "The remaining notes are on the crystal's structure and ground state.", "The magnetic order is undecided, since the lowest states are too close to rank with confidence.", "The ground state's Fermi level lies less than 0.1 eV above a gap of about 1.0 eV, with 2 electrons between them for every 20 atoms, and less than 0.1 eV below a gap of about 0.9 eV, with 1 hole between them for every 20 atoms."]}, "run_times": {"this_calculation": ["r²SCAN single point with force-theorem magnetic anisotropy, stopped by an error (20 atoms, 6×6×6 k-mesh, spin-polarised): 26 s on 16 vCPUs (Intel Xeon)."]}}